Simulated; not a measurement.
{"property": "XPS core-level shifts at a defect", "host": "zircon, ZrSiO₄", "formula": "ZrSiO4", "space_group": "I4_1/amd", "defect": "a vacancy of O next to a vacancy of Zr", "symbol": "v_O–v_Zr(0)", "charge": 0, "series": ["Core-level shifts of the host's atoms around native defects in zircon, ZrSiO₄"], "method": "Every value is calculated by DFT, and not measured, in the plane-wave PAW program VASP 6.6.1. The cell has 180 sites, on a lattice from r²SCAN in our DFT code, with one mean-value k-point, a cutoff of 410 eV and the PAW files O, Si_GW and Zr_sv. The start is the lowest state of this charge in an earlier search of many sites, shapes and spins, in r²SCAN and HSE06. Its relaxation is in the meta-GGA r²SCAN, as a closed shell. That state's bonds, charges and core levels are used to choose at most three atoms, within 5.5 Å of the defect. On that structure, r²SCAN, the screened hybrid HSE06 and the GGA PBEsol give each one's binding energy as the difference of two total energies (ΔSCF), without and with a whole core hole. Its electron leaves the cell, the valence electrons relax, and the atoms and the other core electrons are held. The hole has no spin, and there is no spin–orbit coupling. Such an energy holds a constant of the PAW file, so only its shift is given, from a reference in the same supercell. Our own code aligns each cell with the perfect one by its far atoms' core levels, and takes out the potential of a charged defect's images, as Kumagai and Oba's point charges (Phys. Rev. B 89, 195205) in the crystal's calculated static permittivity. Bader charges are from critic2, with the smooth valence density summed in the whole density's basins, so they can differ from all-electron ones. The warm-ups start from neutral atoms' density, which in a charged cell draws a harmless warning from VASP's mixer (BRMIX).", "definitions": "A positive shift is to a higher binding energy. It's that between two peaks of one sample, with one Fermi level, in the limit of few defects. A defect that moves the Fermi level also moves all the peaks together, which isn't counted. A charged defect's own potential is counted, with no screening by free carriers or by a nearby defect of the other sign. The initial-state part is from the Kohn–Sham core level in the ground state, and the screening part is the rest, which is negative where the electrons screen the hole better than at the reference. The final state is the one that an SCF with a closed shell reached, and there are no satellites, widths or intensities. Few atoms lie beside a dilute defect, so a shift doesn't show that its peak could be seen. A small v is a vacancy.", "lab_check": "This method missed its lab check, whose mark was a mean miss of 25%. On 36 shifts of a host's atom with one or two known bonds changed, r²SCAN's mean miss was 0.63 eV, or 56% of the measured shifts' mean size (59% in HSE06 and 52% in PBEsol). Of the 34 that were measured at 0.3 eV or more, it gave 33 the right sign and 1 almost no shift, but it gave the smaller shift of Si–H in silicon the wrong sign. All are lines of O, C, Si, Ge or As, so no metal's line was checked, and none was measured at a lone defect in a bulk crystal. They are of the same bond at a surface, at an interface or in a film, where its strain, screening and charge differ. Our shift was too large in 13 of the 14 where our defect was charged (mostly O–H), and too small in 15 of the 22 where it was neutral. On 6 shifts between two forms of a guest, mostly in heavily doped or implanted samples, r²SCAN's mean miss was 2.55 eV (89%), with every sign right. Most of that miss is from two shifts in SiO₂ between forms of opposite charge, which it made about 2.5 times too large.", "known_error": "In our tests in r²SCAN, a cell about twice as large moved 35 shifts at 16 charged defects by a mean 0.02 eV (1.5% of their mean size) and at most 0.08, and 12 shifts at 6 neutral ones by a mean 0.04 eV (6%) and at most 0.15, at a deep defect in silicon. A cutoff of 600 eV with harder PAW files for the light elements moved 20 shifts by a mean 0.01 eV (0.7%). Like atoms' core levels in the perfect cells differ by up to 0.04 eV, and mostly by under 0.01, so a shift of under 0.1 eV means little. Searching 61 defects again, with three times the random moves, found a lower state at 7 of their 183 stable charges (4%).", "lines": [{"line": "O 1s", "atom": "O1", "which": "the O whose bonds the defect changes most, or one of several such, which is on or near a site of its own, 1.9 Å from the nearest part of the defect", "neighbours_in_r²SCAN": "1 O at 1.49 Å and 1 Si at 1.70 Å", "Bader_charge_in_r²SCAN_e": -0.79, "against": "the line of O in the perfect crystal", "note": "With the hole the lowest empty level lies only 0.14 eV in r²SCAN and 0.11 eV in PBEsol above the highest filled one, at this k-point. So some charge may have fallen towards that hole, or another final state may lie close by, and this shift is less sure.", "shift_eV": {"r²SCAN": 1.9, "HSE06": 2.15, "PBEsol": 1.73}, "agreement_between_methods": "The three methods agree on the sign. They span 0.42 eV, or 22% of their mean size.", "parts_in_r²SCAN_eV": {"initial_state": 2.01, "screening": -0.11}, "alignment_and_images_included_in_r²SCAN_eV": -0.24, "reference_sites_in_r²SCAN": [{"neighbours": "1 Si at 1.62 Å and 2 Zr at 2.13 to 2.28 Å", "Bader_charge_e": -1.48}]}, {"line": "Zr 3d", "atom": "Zr18", "which": "the Zr whose bonds the defect changes most, or one of several such, which is on or near a site of its own, 3.7 Å from the nearest part of the defect", "neighbours_in_r²SCAN": "7 O at 1.97 to 2.24 Å", "Bader_charge_in_r²SCAN_e": 2.73, "against": "the line of Zr in the perfect crystal", "shift_eV": {"r²SCAN": -0.31, "HSE06": -0.32, "PBEsol": -0.27}, "agreement_between_methods": "The three methods agree on the sign. They span 0.05 eV, or 17% of their mean size.", "parts_in_r²SCAN_eV": {"initial_state": -0.4, "screening": 0.09}, "alignment_and_images_included_in_r²SCAN_eV": -0.24, "reference_sites_in_r²SCAN": [{"neighbours": "8 O at 2.13 to 2.28 Å", "Bader_charge_e": 2.75}]}, {"line": "O 1s", "atom": "O4", "which": "of the O at and around the defect, the one with the largest initial-state shift, which is on or near a site of its own, 2.2 Å from the nearest part of the defect", "neighbours_in_r²SCAN": "1 O at 1.49 Å, 1 Si at 1.71 Å and 1 Zr at 2.41 Å", "Bader_charge_in_r²SCAN_e": -0.84, "against": "the line of O in the perfect crystal", "note": "With the hole the lowest empty level lies only 0.12 eV in PBEsol above the highest filled one, at this k-point. So some charge may have fallen towards that hole, or another final state may lie close by, and this shift is less sure.", "shift_eV": {"r²SCAN": 2.25, "HSE06": 2.46, "PBEsol": 2.11}, "agreement_between_methods": "The three methods agree on the sign. They span 0.35 eV, or 15% of their mean size.", "parts_in_r²SCAN_eV": {"initial_state": 2.42, "screening": -0.17}, "alignment_and_images_included_in_r²SCAN_eV": -0.24, "reference_sites_in_r²SCAN": [{"neighbours": "1 Si at 1.62 Å and 2 Zr at 2.13 to 2.28 Å", "Bader_charge_e": -1.48}]}], "structure_in_r²SCAN": {"shape": "An 8-fold site of Zr is empty. A 3-fold site of O is empty. The two empty sites are 2.14 Å apart. Of the host's other atoms, these have drawn together: Si–O from 3.31 to 1.75 Å and O–O from 2.85 to 1.49 Å. Of the host's other atoms, these have drawn apart: O–Zr from 2.27 to 3.17 Å.", "largest_force_eV_per_Å": 0.03, "triplet_above_the_closed_shell_at_this_structure_and_k_point_eV": 3.24, "nearest_and_most_shifted_atoms": {"columns": "atom, x, y and z (Å from the defect's middle), Bader charge (e), and initial-state shift (eV; O 1s, Si 2p and Zr 3d) from its own site in the perfect crystal, or for one of the defect's own atoms from its reference", "rows": ["O1 -1.425 -1.584 1.178 -0.79 +2.01", "O2 -1.013 2.155 0.599 -1.45 -1.42", "O3 -3.257 0.000 -0.126 -1.41 -1.20", "O4 -2.069 -0.621 2.113 -0.84 +2.42", "Zr5 2.363 0.008 1.778 +2.74 -0.09", "O6 -1.029 -1.338 -1.819 -1.44 -0.79", "O7 3.507 0.007 -0.304 -1.52 +0.55", "Si8 2.969 0.003 -1.807 +3.16 +0.51", "O9 -1.015 1.321 -1.929 -1.45 -1.23", "O10 0.436 0.031 2.249 -1.45 -0.57", "O11 2.118 -1.244 -2.349 -1.48 -0.07", "O12 2.117 1.245 -2.366 -1.48 -0.04", "O13 2.227 -2.020 1.234 -1.49 +0.05", "O14 2.262 2.040 1.252 -1.48 +0.05", "Si15 -1.072 -0.029 -2.741 +3.19 -0.52", "Si16 -0.838 -0.092 3.175 +3.18 +0.27", "Zr17 -1.025 3.176 -1.229 +2.74 -0.73", "Zr18 -1.056 -3.269 -1.415 +2.73 -0.40", "O19 4.091 -0.002 -3.155 -1.62 +1.09"]}, "primitive_cell_Å": ["3.3114 3.3114 2.9940", "-3.3114 -3.3114 2.9940", "3.3114 -3.3114 -2.9940"], "supercell_matrix": [[-3, -2, -2], [2, 0, -1], [0, -1, 2]], "nearest_image_Å": 13.8}, "run_times": ["r²SCAN relaxation in VASP, with core levels and a triplet's single point (178 atoms): 2,834 s on 16 vCPUs (Intel Xeon).", "r²SCAN relaxation of the perfect cell in VASP, with core levels (180 atoms): 726 s on 16 vCPUs (AMD EPYC).", "r²SCAN single point in VASP, and its Bader charges in critic2, 2 runs (178 to 180 atoms): 317 to 476 s each on 16 vCPUs (AMD EPYC, Intel Xeon).", "r²SCAN single points without a core hole and with each, in VASP, from a semilocal warm-up, 3 runs (178 to 180 atoms): 768 to 1,655 s each on 16 vCPUs (AMD EPYC).", "HSE06 single point without a core hole, in VASP, from a semilocal warm-up, 2 runs (178 to 180 atoms): 1,585 to 2,054 s each on 16 vCPUs (AMD EPYC).", "HSE06 single point with a core hole, in VASP, from a semilocal warm-up, 5 runs (178 to 180 atoms): 1,510 to 2,710 s each on 16 vCPUs (AMD EPYC).", "PBEsol single points without a core hole and with each, in VASP, from a semilocal warm-up, 3 runs (178 to 180 atoms): 422 to 636 s each on 16 vCPUs (AMD EPYC).", "PBEsol single point without a core hole, in VASP, from a semilocal warm-up (180 atoms): 254 s on 16 vCPUs (AMD EPYC)."]}